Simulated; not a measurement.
{"material": "amorphous Si₆₁K₂₈B₁₁ oxide", "family": "silicate glasses and oxynitrides", "design": {"base": "Si", "second": "K", "second_percent": 28, "third": "B", "third_percent": 11, "fourth": null, "fourth_percent": 0, "nitrogen": 0}, "nominal_atomic_percent": {"B": 4.36, "K": 11.09, "O": 60.4, "Si": 24.16}, "method": "One cell of this glass, which learned potentials quenched from the melt and DFT then relaxed. One cell's values scatter about the glass's. Springs kept the hot anions from pairing. So fast a quench leaves more disorder than a real glass has, and the composition may really crystallise or unmix. VASP then calculated the cells in r²SCAN+rVV10 at one k-point, without spin. A cell counts as relaxed if no force is over 0.15 eV/Å. A learned potential proposes how the ions follow a strain or a field, and directions in which it slides are pinned. That can leave one cell's modulus a fifth too high. The moduli are Voigt's averages, an upper bound. Neighbours are counted within 1.32 times the cation's usual distance to its three nearest anions, and their means are over the cations. The mean bond length averages each kind of bond's median. The formation energy is from the elements' crystals and molecules, whose runs had their own cutoff and k-meshes, with no correction. The electrons' responses are plain r²SCAN's. The spectrum is of independent electrons on a finer mesh, with the empty bands raised by HSE06's shift. Tauc's line is fitted where α is 30,000 to 200,000 per cm, and no gap is given where it ends well below the cells' lowest transitions. The index is at 633 nm, from ε∞ in a finite field, with that spectrum's dispersion.", "check_against_measurements": {"summary": "Against measurements on dense films and bulk glasses of oxides and oxynitrides, this method's mean error, and its root-mean-square error in a change, were: density 1% low and 5% (45 cases); Young's modulus 18% low and 21% (29 cases); index 1% high and 3% (34 cases); dielectric constant κ 3% low and 37% (76 cases); Tauc gap 13% low and 23% (31 cases, and 1 with no value). Over amorphous materials of all sorts, they were 1% high and 2% for 50 bond lengths, and 1% high and 13% for 53 coordination numbers. No formation energy or thermal conductivity was compared.", "properties": {"density": {"bar": "met", "least_change_taken_as_resolved": "12%"}, "Young's modulus": {"bar": "missed, with an error in a change of 21% (23% among films), against a bar of 11% and 64% for predicting no change", "least_change_taken_as_resolved": "26%"}, "refractive index": {"bar": "missed, with an error in a change of 4.1% among films, against a bar of 3.5% and 19% for predicting no change", "least_change_taken_as_resolved": "7%"}, "dielectric constant κ": {"bar": "missed, with an error in a change of 37% (45% among films), against a bar of 15% and 90% for predicting no change", "least_change_taken_as_resolved": "57%"}, "Tauc gap": {"bar": "missed, with an error in a change of 23%, against a bar of 9% and 39% for predicting no change", "least_change_taken_as_resolved": "26%"}, "mean bond length": {"bar": "missed, with an error in a change of 2.7% among films, against a bar of 2% and 22% for predicting no change", "least_change_taken_as_resolved": "4%"}, "mean coordination number": {"bar": "missed, with an error in a change of 13% (15% among films), against a bar of 10% and 69% for predicting no change", "least_change_taken_as_resolved": "17%"}}}, "atoms_in_the_cell": {"B": 4, "K": 12, "O": 62, "Si": 25}, "density_g_per_cm3": 2.228, "mean_coordination": 4.805, "mean_bond_length_angstrom": 2.18, "formation_energy_ev_per_atom": -2.804, "static_dielectric_constant": 5.497, "refractive_index": 1.472, "tauc_gap_ev": 6.19, "electronic_dielectric_constant": 2.14, "hse06_gap_between_levels_at_gamma_ev": 4.868, "failures": ["It gave no elastic constants. They came out unstable, which this method's noise can cause."], "structure_from_the_learned_potential": {"cubic_cell_side_angstrom": 11.828, "positions_angstrom": {"B": [[8.925, 7.061, 2.505], [11.519, 11.715, 5.502], [3.426, 2.537, 4.61], [3.266, 1.702, 11.68]], "K": [[0.333, 6.503, 1.552], [10.559, 2.457, 4.737], [11.659, 9.177, 4.018], [6.282, 7.827, 0.985], [9.183, 10.96, 2.337], [11.742, 7.232, 9.29], [1.822, 0.057, 2.579], [6.006, 0.837, 1.931], [9.193, 4.315, 0.669], [7.269, 4.613, 4.479], [11.368, 1.883, 10.998], [9.215, 10.62, 9.483]], "O": [[3.319, 3.329, 5.712], [9.177, 8.097, 1.551], [5.322, 1.711, 7.611], [11.495, 0.016, 4.196], [4.936, 11.332, 8.965], [5.862, 0.962, 4.674], [4.017, 6.247, 8.649], [5.125, 6.749, 5.206], [4.992, 4.426, 10.193], [2.877, 0.961, 7.8], [6.81, 3.746, 8.378], [7.598, 1.315, 8.913], [7.937, 6.202, 2.39], [6.346, 0.312, 11.055], [3.309, 1.186, 4.698], [11.596, 9.77, 8.755], [8.232, 1.611, 3.82], [10.751, 8.967, 11.439], [8.272, 8.026, 10.933], [6.18, 7.596, 9.514], [2.735, 4.498, 1.25], [3.562, 1.279, 1.045], [2.593, 7.065, 4.649], [7.271, 7.341, 6.399], [1.68, 5.158, 6.393], [7.869, 11.593, 5.88], [8.697, 7.198, 8.525], [10.273, 6.399, 11.55], [9.899, 7.201, 6.193], [4.484, 11.327, 6.412], [4.962, 8.317, 7.338], [1.718, 4.83, 3.689], [0.463, 0.627, 8.778], [7.513, 2.275, 6.316], [4.097, 10.53, 11.29], [9.219, 9.671, 4.521], [7.054, 2.957, 10.9], [0.094, 6.549, 4.843], [4.29, 10.794, 3.828], [10.438, 11.329, 6.305], [6.415, 10.01, 2.422], [9.934, 7.04, 3.475], [8.884, 1.047, 11.287], [0.232, 11.154, 11.006], [3.106, 3.907, 8.289], [3.96, 1.302, 10.518], [0.301, 4.247, 0.2], [7.466, 5.493, 10.257], [8.738, 9.457, 7.125], [9.813, 4.799, 4.964], [3.646, 3.091, 3.377], [5.966, 9.221, 5.029], [3.723, 8.477, 9.771], [4.475, 8.267, 3.125], [0.304, 9.954, 1.659], [1.095, 2.672, 7.108], [2.456, 5.082, 10.56], [0.885, 0.193, 6.208], [4.153, 5.659, 3.048], [2.234, 10.617, 9.401], [2.208, 2.565, 11.33], [1.717, 9.042, 11.414]], "Si": [[7.461, 1.124, 5.093], [4.374, 0.404, 7.748], [4.838, 11.788, 10.532], [2.306, 3.74, 6.912], [2.928, 9.672, 10.506], [9.662, 7.805, 0.021], [9.088, 10.492, 5.829], [5.405, 9.603, 3.526], [8.686, 7.846, 7.011], [3.624, 4.898, 9.454], [3.058, 4.482, 2.8], [10.28, 6.278, 4.882], [7.538, 1.384, 10.578], [1.519, 5.87, 4.945], [6.842, 2.222, 7.781], [4.082, 6.97, 3.994], [0.276, 9.79, 0.113], [1.309, 1.072, 7.465], [6.567, 4.166, 9.928], [1.829, 4.076, 11.753], [5.844, 7.97, 6.019], [0.61, 10.912, 9.387], [4.515, 0.117, 4.931], [7.684, 7.048, 9.778], [4.723, 7.689, 8.806]]}}, "structure_relaxed_by_dft": {"cubic_cell_side_angstrom": 11.803, "positions_angstrom": {"B": [[8.88, 7.062, 2.519], [11.492, 11.696, 5.461], [3.444, 2.532, 4.6], [3.248, 1.702, 11.643]], "K": [[0.321, 6.496, 1.587], [10.516, 2.469, 4.765], [11.644, 9.141, 4.042], [6.241, 7.827, 0.971], [9.197, 10.935, 2.346], [11.673, 7.192, 9.256], [1.849, 0.029, 2.586], [5.978, 0.855, 1.926], [9.194, 4.281, 0.694], [7.211, 4.644, 4.497], [11.346, 1.888, 10.944], [9.19, 10.578, 9.497]], "O": [[3.353, 3.328, 5.702], [9.159, 8.098, 1.566], [5.32, 1.695, 7.591], [11.467, 0.027, 4.155], [4.932, 11.285, 8.945], [5.841, 0.982, 4.668], [4.026, 6.222, 8.617], [5.127, 6.737, 5.186], [4.978, 4.409, 10.198], [2.877, 0.943, 7.778], [6.79, 3.746, 8.365], [7.596, 1.317, 8.897], [7.881, 6.214, 2.392], [6.342, 0.308, 11.033], [3.288, 1.183, 4.697], [11.557, 9.742, 8.717], [8.224, 1.599, 3.797], [10.719, 8.955, 11.412], [8.244, 8.025, 10.927], [6.17, 7.592, 9.489], [2.732, 4.477, 1.239], [3.531, 1.278, 1.039], [2.585, 7.052, 4.625], [7.266, 7.336, 6.387], [1.701, 5.15, 6.386], [7.838, 11.572, 5.863], [8.688, 7.192, 8.521], [10.235, 6.385, 11.538], [9.906, 7.203, 6.205], [4.479, 11.284, 6.388], [4.948, 8.314, 7.314], [1.734, 4.79, 3.691], [0.458, 0.623, 8.744], [7.511, 2.28, 6.299], [4.091, 10.498, 11.274], [9.192, 9.631, 4.521], [7.046, 2.945, 10.889], [0.086, 6.5, 4.823], [4.281, 10.783, 3.798], [10.412, 11.318, 6.273], [6.415, 10.001, 2.397], [9.893, 7.025, 3.487], [8.889, 1.032, 11.266], [0.225, 11.126, 10.974], [3.113, 3.879, 8.284], [3.955, 1.29, 10.487], [0.285, 4.242, 0.205], [7.453, 5.485, 10.25], [8.719, 9.455, 7.127], [9.744, 4.795, 5.0], [3.685, 3.08, 3.366], [5.958, 9.213, 5.005], [3.708, 8.448, 9.749], [4.46, 8.261, 3.106], [0.293, 9.929, 1.668], [1.108, 2.662, 7.07], [2.442, 5.09, 10.534], [0.885, 0.185, 6.174], [4.155, 5.652, 3.027], [2.223, 10.588, 9.377], [2.201, 2.572, 11.276], [1.707, 9.022, 11.398]], "Si": [[7.443, 1.13, 5.075], [4.375, 0.385, 7.727], [4.835, 11.751, 10.509], [2.328, 3.73, 6.898], [2.92, 9.644, 10.484], [9.633, 7.798, 0.037], [9.06, 10.475, 5.82], [5.399, 9.593, 3.502], [8.679, 7.843, 7.008], [3.62, 4.886, 9.44], [3.071, 4.461, 2.785], [10.244, 6.264, 4.89], [7.538, 1.377, 10.562], [1.523, 5.849, 4.932], [6.835, 2.223, 7.764], [4.079, 6.959, 3.975], [0.268, 9.769, 0.118], [1.315, 1.063, 7.432], [6.552, 4.157, 9.92], [1.815, 4.077, 11.72], [5.838, 7.965, 6.001], [0.599, 10.883, 9.354], [4.501, 0.119, 4.915], [7.668, 7.04, 9.771], [4.713, 7.673, 8.778]]}}, "run_times": ["melt and quench on the learned potential PET-MAD-S 1.6 (with VASP's single points, to correct its pressure), 6 runs (97 to 103 atoms): 5,951 to 6,383 s each on 4 vCPUs (AMD EPYC).", "r²SCAN+rVV10 relaxation in VASP, 6 runs (97 to 103 atoms): 486 to 3,406 s each on 16 vCPUs (AMD EPYC).", "r²SCAN response to a field in VASP, 4 runs (97 to 103 atoms): 703 to 2,268 s each on 16 vCPUs (AMD EPYC, Intel Xeon).", "r²SCAN+rVV10 force constants in VASP, 4 runs (97 to 103 atoms): 462 to 1,414 s each on 16 vCPUs (AMD EPYC, Intel Xeon).", "r²SCAN+rVV10 elastic constants in VASP, 5 runs (97 to 103 atoms): 838 to 2,429 s each on 16 vCPUs (AMD EPYC, Intel Xeon).", "HSE06 levels in VASP, 4 runs (97 to 103 atoms): 167 to 294 s each on 16 vCPUs (AMD EPYC, Intel Xeon).", "r²SCAN optical spectrum in VASP, 4 runs (97 to 103 atoms): 600 to 1,291 s each on 16 vCPUs (AMD EPYC, Intel Xeon).", "r²SCAN response to a field in VASP (again, by damped steps, as the Born charges had missed their sum rule) (103 atoms): 3,022 s on 16 vCPUs (AMD EPYC).", "r²SCAN+rVV10 elastic constants in VASP, with no result: 1,372 s on 16 vCPUs (AMD EPYC)."]}